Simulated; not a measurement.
{"step": "ZnCl* → Zn* + Cl*", "face": "Cu(111)", "about": "Part of a network of reactions for the thermal atomic layer deposition of Cu on itself. The slab was cut from the crystal at rev-vdW-DF2's lattice (a = 3.608 Å), and is 6.2 Å thick, with its lowest 50% of atoms held. In rev-vdW-DF2's tests of this slab with Cl, CO and an adatom, a finer k-mesh than the energies' moved an energy of adsorption by up to 0.02 eV (1.4%), a wider cell (where the site was the same) by 0.03 eV (2.2%), and more held layers by 0.04 eV (3.0%), where the percentages are of those energies' mean size.", "method": "Plane-wave PAW DFT in our DFT code. rev-vdW-DF2 made the structures and vibrations, from starts that learned potentials proposed, and r²SCAN+rVV10, optB88-vdW and RPBE are single points on those structures. optB88-vdW is close kin to rev-vdW-DF2, so their agreement shows little, and RPBE has no dispersion, so it binds large fragments too weakly. A star marks what is adsorbed. Each fragment is alone in its cell on a clean face, where a film that grows is crowded and rough. Energies are electronic, with no zero-point energy unless they say so. The slab is Cu64, with its lowest 32 atoms held, in a cell of 0.90 nm² by 22.5 Å, with a dipole correction. Its k-mesh is 2×2 shifted for structures and 4×4 shifted for energies, which are extrapolated from a Gaussian smearing of 0.2 eV. Each energy had a search for lower electronic states. rev-vdW-DF2's also tested for a magnet, and the other methods have spin only where it found one. Wavenumbers are with the slab held still, so by the reduced mass the stretch of a bond to one of its atoms is too low, by up to about half where that atom is much the lighter. Reactants and products are each at their lowest found, and apart, from runs that aren't among those timed here. Atoms count as bonded within 1.22 times the sum of their covalent radii plus 0.1 Å, and hollows of different stacking aren't told apart.", "search": "The learned potential PET-MAD began 18 scans and 40 guesses with the bonds half made, and refined the lowest, which it also tried at 24 other places. Another learned potential climbed from 32 copies of the lowest tops. DFT tried 1 of the lowest paths, and a lower one may exist. Moves between sites and conformers are taken to be faster than the step. One calculator jumped between all these structures, which is the likely cause of any warning on its trajectory's energy.", "known_errors": ["Against 15 barriers of small molecules on Ru, Rh, Ir and NiAl, derived from measurements (three are those of functionals that match molecular beams, one of them RPBE), the mean absolute error was 0.41 eV (46% of the mean size) in rev-vdW-DF2, 0.50 (55%) in r²SCAN+rVV10, 0.35 (39%) in optB88-vdW and 0.16 (18%) in RPBE. On average rev-vdW-DF2 put the 7 from the gas 0.56 eV (77%) too low, the 5 splittings on the surface 0.29 eV (31%) too low and the 3 recombinations 0.28 eV (22%) too high. In rev-vdW-DF2, 29 differences between them of over 0.2 eV (0.87 on average) were 58% off, and 86% had the right sign. So rev-vdW-DF2 missed our pass mark (0.2 eV and 25%, with differences under 50% off and 85% right in sign). RPBE met it. Trends between faces are barely tested. No measured case had a halogen, a precursor or a large ligand, or was on Mo or a silicide.", "In all 26 whole reactions that were checked against tabulated enthalpies (of metal halides, carbonyls and RuO₄), all four methods put the way from the gaseous precursor to the film too far uphill, by a mean 1.6 to 1.9 eV a molecule (47% to 57% of the mean size). Their spread doesn't show this error, and how it's shared among the steps is unknown.", "A random 162 steps were searched again on PET-MAD alone, about three times as hard and from another seed. In rev-vdW-DF2 its top was over 0.1 eV lower (about 14% of a typical barrier) in 24, and that much higher in 11. Only 10 of the lower ones were converged saddles that lead to the products, and those were at most 0.5 eV lower.", "As a test of the program alone, VASP made r²SCAN+rVV10 single points on the same structures for 1099 steps of smaller fragments without spin. Its barriers differed from our DFT code's by a mean 0.004 eV (0.6% of their mean size), and by at most 0.03."], "outcome": "The top is a saddle that was converged on DFT's forces, with a negative curvature along its mode. DFT relaxations from its two sides gave the structures before and after it. Those could stop at 0.05 eV/Å, so either may be a shelf and no true minimum.", "top_above_the_reactants_eV": {"rev-vdW-DF2": 0.24, "r²SCAN+rVV10": 0.24, "optB88-vdW": 0.24, "RPBE": 0.61, "range": "0.37 eV, 111% of their mean size (0.00 eV without RPBE)"}, "reaction_energy_eV": {"rev-vdW-DF2": 0.15, "r²SCAN+rVV10": 0.11, "optB88-vdW": 0.17, "RPBE": 0.6, "range": "0.49 eV, 190% of their mean size (0.06 eV without RPBE)", "signs": "agree"}, "rates": {"about": "By transition-state theory, at kT/h over the highest in free energy of the top and the two sides, with no tunnelling, diffusion or count of equivalent paths. Where two fragments meet, a constant is per site, and is to be multiplied by both coverages. The adsorbate's atoms vibrate harmonically on a rigid slab, with imaginary modes and those under 50 cm⁻¹ raised to that, which understates the entropy of what is loosely bound.", "°C": [200, 300, 400], "forward": {"rev-vdW-DF2_zero_point_change_to_the_top_eV": -0.01, "rev-vdW-DF2_prefactor_over_the_top_at_300_°C_per_s": "1.5e+12", "log10_rate_constant_per_s": {"rev-vdW-DF2": [9.8, 10.2, 10.5], "r²SCAN+rVV10": [9.7, 10.2, 10.5], "optB88-vdW": [9.8, 10.2, 10.5], "RPBE": [5.8, 6.9, 7.7], "range": [4.0, 3.3, 2.8], "range_without_RPBE": [0.1, 0.0, 0.0]}}, "backward": {"rev-vdW-DF2_zero_point_change_to_the_top_eV": -0.01, "rev-vdW-DF2_prefactor_over_the_top_at_300_°C_per_s": "3.9e+12", "log10_rate_constant_per_s": {"rev-vdW-DF2": [11.7, 11.9, 12.0], "r²SCAN+rVV10": [11.3, 11.5, 11.7], "optB88-vdW": [12.0, 12.1, 12.2], "RPBE": [12.6, 12.6, 12.6], "range": [1.3, 1.1, 0.9], "range_without_RPBE": [0.7, 0.6, 0.5]}}}, "in_rev-vdW-DF2": {"apart": {"ZnCl*": "Zn to 3 Cu", "Zn*": "Zn to 3 Cu", "Cl*": "Cl to 3 Cu"}, "along_the_path": {"before": {"eV_against_the_top_on_the_structures_mesh": -0.06, "parting_Zn1–Cl2_Å": 2.34, "bonded": "Zn to 3 Cu; Cl to 1 Cu"}, "top": {"eV_against_the_top_on_the_structures_mesh": 0.0, "parting_Zn1–Cl2_Å": 2.55, "bonded": "Zn to 3 Cu; Cl to 1 Cu"}, "after": {"eV_against_the_top_on_the_structures_mesh": -0.14, "parting_Zn1–Cl2_Å": 4.0, "bonded": "Zn to 3 Cu; Cl to 3 Cu"}}, "at_the_top": {"bonds_to_the_slab_Å": {"Zn1–Cu(s)": [2.46, 2.48, 2.51], "Cl2–Cu(s)": [2.41]}, "own_bonds_Å": {"Zn1–Cl2": 2.55}, "bader_charge_e": -0.21, "bader_charges_e": {"Zn1": 0.34, "Cl2": -0.55}, "work_function_eV": {"clean": 5.02, "with_it": 4.84}, "d_band_centre_of_the_bonded_atoms_when_clean_eV": -2.44, "largest_move_of_a_slab_atom_Å": 0.13, "wavenumbers_cm-1": "39i 48 67 82 146 186", "structure_Å": "Zn1 0.00 0.00 1.95; Cl2 -2.50 0.40 2.23; Cu(s) -1.06 -0.83 -0.11; Cu(s) 1.48 -0.76 0.06; Cu(s) 0.25 1.47 -0.03; Cu(s) -2.34 1.46 0.07"}}, "run_times": ["a search for a fragment's poses with the learned potential PET-MAD (66 atoms): 115 s on 16 vCPUs (AMD EPYC).", "a search for a step's saddles with the learned potential PET-MAD (66 atoms): 592 s on 16 vCPUs (AMD EPYC).", "rev-vdW-DF2 search for a saddle and its ends in our DFT code, with the learned potential PET-MAD choosing the steps, 2 runs (66 atoms): 435 to 525 s each on 16 vCPUs (AMD EPYC, Intel Xeon).", "rev-vdW-DF2 relaxation of a slab in our DFT code (64 atoms): 33 s on 16 vCPUs (AMD EPYC).", "rev-vdW-DF2 single point on a slab in our DFT code, with a search for lower electronic states, 3 runs (64 to 66 atoms): 61 to 361 s each on 16 vCPUs (AMD EPYC, Intel Xeon).", "r²SCAN+rVV10 single point on a slab in our DFT code, with a search for lower electronic states, 2 runs (64 to 66 atoms): 156 to 247 s each on 16 vCPUs (AMD EPYC).", "optB88-vdW single point on a slab in our DFT code, with a search for lower electronic states, 2 runs (64 to 66 atoms): 51 to 82 s each on 16 vCPUs (AMD EPYC, Intel Xeon).", "RPBE single point on a slab in our DFT code, with a search for lower electronic states, 2 runs (64 to 66 atoms): 42 to 44 s each on 16 vCPUs (AMD EPYC).", "searches for saddles and their ends with a learned potential, and not DFT (66 atoms): 12 s on one shared H100.", "rev-vdW-DF2 force constants of an adsorbate by finite differences in our DFT code (66 atoms): 174 s on 16 vCPUs (AMD EPYC)."]}